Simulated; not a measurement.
{"formula": "VMoNiIr", "space_group": "Pmmm", "property": "electric field gradients and quadrupole couplings", "method": {"name": "r²SCAN", "program": "our DFT code", "known_error": "These runs use's own PAW data, which differ from the ground state's."}, "notes": ["The gradients are for atoms at rest. Vzz is the tensor's principal value of largest size. A coupling is the size of eQVzz/h, for the isotope's tabulated quadrupole moment Q (Stone, IAEA, INDC(NDS)-0833, 2021).", "Spin–orbit coupling is left out, which can move the gradients at and beside Ir. In our tests it moved some heavy elements' by next to nothing, and Bi's in Bi₂Se₃ by over half."], "caution": "Some of these results are doubtful; see the notes after them.", "structure": {"cell": {"a": 3.661, "b": 3.765, "c": 3.839}, "sites": [["V", "1a", 0, 0, 0], ["Mo", "1f", 0.5, 0.5, 0], ["Ni", "1g", 0, 0.5, 0.5], ["Ir", "1d", 0.5, 0, 0.5]], "relaxed_in": "r²SCAN", "starting_structure": "a calculated one from the Alexandria database"}, "values": {"sites": {"V": {"Vzz_1e21_V_per_m2": -2.01, "asymmetry": 0.81, "isotope": "51V", "quadrupole_coupling_size_MHz": 2.53, "highest_NQR_line_MHz": 0.503}, "Mo": {"Vzz_1e21_V_per_m2": 1.79, "asymmetry": 0.85, "isotope": "95Mo", "quadrupole_coupling_size_MHz": 0.954, "highest_NQR_line_MHz": 0.258}, "Ni": {"Vzz_1e21_V_per_m2": -1.87, "asymmetry": 0.01, "isotope": "61Ni", "quadrupole_coupling_size_MHz": 7.34, "highest_NQR_line_MHz": 3.67}, "Ir": {"Vzz_1e21_V_per_m2": -6.61, "asymmetry": 1.0, "isotope": "191Ir", "quadrupole_coupling_size_MHz": 130, "highest_NQR_line_MHz": 75.3}}}, "ground_state": {"method": "r²SCAN", "program": "our DFT code", "energy_above_hull_meV_per_atom": 40, "magnetic_order": "none"}, "notes_on_the_results": {"notes": ["By Löwdin's projections in our DFT code, Ir's d orbitals hold 7.92 electrons, and dxy + dx²−y² − (dxz + dyz)/2 − dz² is +0.05, with z along the axis of Vzz. These counts move charge from anions to cations, so they compare only between sites with like neighbours, and to about 0.03 electron. A positive imbalance makes Vzz more positive, but uneven p orbitals, which aren't counted, often outweigh it.", "The gradient at Ir is less sure than the known error says.", "The gradient at Ni is less sure than the known error says. In our repeats of gradients over 0.3 × 10²¹ V/m² that passed our other checks, our DFT code's and VASP's sizes differed by over a quarter at 17 of 48 sites of Ni, against 4% of the sites of most other elements.", "At V, Mo and Ni, a coarser mesh of k-points may change the gradient by up to a quarter, or by 0.04 × 10²¹ V/m² where it is small.", "Where the asymmetry is near 1, Vzz's sign and axis say little."]}, "run_times": {"this_property": ["Our DFT code, r²SCAN single point with electric field gradients (4 atoms, 18,480 k-points): 3.5 min on 4 vCPUs (Intel Xeon).", "Our DFT code, r²SCAN single point with electric field gradients on a coarser k-mesh as a check (4 atoms, 7,200 k-points): 95 s on 4 vCPUs (Intel Xeon).", "Our DFT code, r²SCAN single point (4 atoms, 4,004 k-points): 46 s on 4 vCPUs (AMD EPYC).", "Together these used 24 vCPU-minutes."]}}